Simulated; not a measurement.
{"formula": "PrScO3", "space_group": "Pnma", "property": "effective masses", "method": {"name": "r²SCAN without spin–orbit coupling or phonons, as the bare bands' conductivity masses, averaged over each edge's carriers at 300 K", "program": "Our DFT code and BoltzTraP2 26.3.1", "known_error": "We have no test with 4f electrons in the core, and in our tests against HSE06 with spin–orbit coupling, r²SCAN's mean masses were 8% off for the electrons of 12 semiconductors and 13% off for the holes of nine, which were mostly too light."}, "notes": ["A carrier's mass is the harmonic mean over directions.", "The distance to the next band is the least at one k-point, among the states within 0.1 eV of the edge.", "Real 4f levels, which are left out, can lie within the gap, and then take the place of a band edge.", "The remaining notes are on the crystal's structure and ground state.", "Pr is calculated as trivalent, with its 4f electrons held in the core, so their moment and levels are left out. Its PAW file is pslibrary's, regenerated with an added f projector that was set by agreement with VASP.", "The gap in r²SCAN is usually too narrow, but the 4f levels that are left out, above all Pr's and Tb's, can really lie inside a wide gap, and make the real one narrower still."], "structure": {"cell": {"a": 5.812, "b": 8.054, "c": 5.618}, "sites": [["Pr", "4c", 0.0536, 0.25, 0.4855], ["Sc", "4a", 0, 0, 0], ["O", "4c", 0.4638, 0.25, 0.603], ["O", "8d", 0.2023, 0.5548, 0.7017]], "relaxed_in": "r²SCAN", "starting_structure": "a measured one from the Crystallography Open Database"}, "values": {"electron_mass_mₑ": 1.6, "electron_masses_by_direction_mₑ": {"along b": 1.1, "along a": 1.9, "along c": 2.2}, "electron_density_of_states_mass_mₑ": 3.1, "effective_density_of_conduction_states_at_300_K_per_cm3": 1.4e+20, "conduction_bottom_at": "Γ", "distance_to_the_next_conduction_band_eV": 0.0, "hole_mass_mₑ": 2.4, "hole_masses_by_direction_mₑ": {"along a": 2.1, "along b": 2.5, "along c": 2.8}, "hole_density_of_states_mass_mₑ": 6.1, "effective_density_of_valence_states_at_300_K_per_cm3": 3.8e+20, "valence_top_at": "Γ", "distance_to_the_next_valence_band_eV": 0.0}, "ground_state": {"method": "r²SCAN", "program": "our DFT code", "energy_above_hull_meV_per_atom": 0, "magnetic_order_without_4f_moments": "none"}, "notes_on_the_results": {"notes": ["Two bands meet at the conduction bottom."]}, "run_times": {"this_property": ["Our DFT code, r²SCAN single point with band energies, 6 runs (20 atoms, 36 k-points): from 6 s (bands at 45 k-points) to 18 s (bands at 320 k-points) on 16 vCPUs (AMD EPYC), summing to 73 s.", "BoltzTraP2, band interpolation and Boltzmann transport (20 atoms, 14 bands, 584 irreducible k-points): 18 s on 4 vCPUs (AMD EPYC).", "Together these used 21 vCPU-minutes."]}}